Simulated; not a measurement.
{"formula": "EuTe", "space_group": "Fm-3m", "property": "the band gap in LAK, TASK, mTASK or HLE17, semilocal stand-ins for a hybrid", "method": {"name": "a meta-GGA made for gaps, starting from the crystal as relaxed in r²SCAN+rVV10", "program": "VASP 6.6.1", "settings": {"functional": "LAK"}, "run_in": "LAK", "in_general": "Each meta-GGA is self-consistent on the ground state's structure and magnetic order, without spin–orbit coupling. In our tests against measured gaps, mean errors for s–p semiconductors and wide-gap insulators were: TASK +0.1 and −0.5 eV, mTASK +0.4 and +0.5, LAK −0.2 and −2.4, HLE17 −0.3 and −1.7, and r²SCAN −0.6 and −2.5. All were low for oxides with empty d shells, and TASK averaged −0.7 in oxides and fluorides. VASP gives the levels, and our own scripts find the band edges. Any check in GPAW calls Libxc through a wrapper of our own for LAK and HLE17, and makes some of its PAW files afresh.", "caveats": ["In an insulator, potentials of this kind put the f levels of Eu too near the Fermi level. So a real gap that involves them usually comes out too small, and is often missing where the shell holds electrons.", "The ground state's runs didn't search the filling of the open d or f shell, so a state of lower energy, perhaps with a gap, may have been missed."]}, "notes": ["In an insulator, potentials of this kind put the f levels of Eu too near the Fermi level. So a real gap that involves them usually comes out too small, and is often missing where the shell holds electrons."], "structure": {"cell": {"a": 6.507}, "sites": [["Eu", "4a", 0, 0, 0], ["Te", "4b", 0.5, 0.5, 0.5]], "relaxed_in": "r²SCAN+rVV10", "starting_structure": "a measured one from the Crystallography Open Database"}, "values": {"band_gap_in_LAK_in_eV": 0, "excess_of_the_least_direct_gap_over_the_band_gap_in_LAK_in_eV": null}, "notes_on_the_results": {"notes": ["Band gap in LAK, by VASP, on the structure and in the magnetic order that r²SCAN+rVV10 gave: none, as the valence and conduction bands overlap, by at least 0.21 eV. It is a half-metal, with a gap of 2.08 eV in the minority spin. It keeps the ground state's symmetry and order of moments, so a gapped state with the orbitals or the charges ordered otherwise would be missed.", "Band gap in r²SCAN+rVV10 itself, by our DFT code in the ground state: none, as the valence and conduction bands overlap, by at least 0.22 eV.", "Moments within atomic spheres in LAK: Eu 6.90 μB (r²SCAN+rVV10 has 6.89)."]}, "run_times": {"this_calculation": ["VASP, LAK ground state and band-edge search, including its r²SCAN start (2 atoms, 7×7×7 k-mesh, spin-polarised): 4.7 min on 16 vCPUs (AMD EPYC)."]}}